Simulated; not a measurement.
{"formula": "Bi3W2SbO12", "space_group": "P1", "property": "electronic permittivity and Born charges", "method": {"name": "HSE06 perturbation theory, with the ions held, on the structure from r²SCAN", "program": "dft", "known_error": "In our tests of HSE06 on 19 crystals without moments, the electronic permittivity was typically 2% from the measured one, and at worst 35% too low."}, "notes": ["The indices and the reflectance, at normal incidence, hold well below the gap and above the vibrations, and the polarisability is by Clausius and Mossotti's relation. A single permittivity is a mean over directions, and the single index and the reflectance follow from the mean electronic permittivity. The principal indices are listed lowest first, and the birefringence is their spread.", "Tensors have x along a and y in the plane of a and b, and a Born tensor is that of the atom at its site's listed position, with a row for each direction of the field. An element's sites are numbered in the structure's order.", "The structure's stability wasn't tested in HSE06.", "The values leave out spin–orbit coupling."], "structure": {"cell": {"a": 5.466, "b": 5.514, "c": 8.752, "alpha": 108.64, "beta": 89.99, "gamma": 90.58}, "sites": [["Bi", "1a", 0, 0, 0], ["Bi", "1a", 0.0536, 0.3608, 0.6887], ["Bi", "1a", 0.5027, 0.8547, 0.6869], ["W", "1a", 0.0215, 0.7261, 0.3414], ["W", "1a", 0.5266, 0.2282, 0.34], ["Sb", "1a", 0.5604, 0.4882, 0.9894], ["O", "1a", 0.1015, 0.9047, 0.556], ["O", "1a", 0.2456, 0.7313, 0.8326], ["O", "1a", 0.2402, 0.4771, 0.3058], ["O", "1a", 0.2977, 0.9818, 0.3031], ["O", "1a", 0.3091, 0.2354, 0.839], ["O", "1a", 0.4478, 0.402, 0.5556], ["O", "1a", 0.5907, 0.2005, 0.1239], ["O", "1a", 0.7489, 0.7153, 0.8455], ["O", "1a", 0.789, 0.0612, 0.3757], ["O", "1a", 0.753, 0.5637, 0.3808], ["O", "1a", 0.7968, 0.2287, 0.8515], ["O", "1a", 0.9534, 0.6885, 0.1253]], "relaxed_in": "r²SCAN", "starting_structure": "a calculated one from the Materials Project"}, "values": {"electronic_permittivity": 5.33, "refractive_index": 2.31, "principal_refractive_indices": [2.271, 2.314, 2.34], "birefringence": 0.069, "reflectance_below_the_gap": 0.156, "electronic_polarisability_Å3_per_formula_unit": 35.2, "electronic_permittivity_tensor": [[5.34, 0.05, 0.03], [0.05, 5.18, -0.04], [0.03, -0.04, 5.47]], "born_charges_e": [{"site": "Bi1", "mean": 4.6, "tensor": [[4.48, -0.38, -0.4], [-0.31, 4.82, 0.13], [-0.63, -0.52, 4.5]]}, {"site": "Bi2", "mean": 4.72, "tensor": [[4.79, 0.25, -0.34], [0.36, 4.88, 0.02], [-0.82, 0.6, 4.5]]}, {"site": "Bi3", "mean": 4.67, "tensor": [[4.71, -0.28, 0.34], [-0.38, 4.8, -0.04], [0.75, 0.5, 4.5]]}, {"site": "W1", "mean": 7.59, "tensor": [[7.96, -0.21, 0.61], [0.38, 6.68, -0.16], [0.42, -0.04, 8.14]]}, {"site": "W2", "mean": 7.65, "tensor": [[8.09, 0.53, -0.56], [-0.12, 6.68, -0.06], [-0.48, -0.05, 8.18]]}, {"site": "Sb", "mean": 4.51, "tensor": [[4.32, 0.58, 0.46], [0.5, 4.74, -0.16], [0.75, -0.66, 4.46]]}, {"site": "O1", "mean": -2.97, "tensor": [[-2.13, 0.01, -1.25], [0.26, -2.28, -0.62], [-1.17, -1.23, -4.49]]}, {"site": "O2", "mean": -2.82, "tensor": [[-2.94, -0.05, 0.91], [-0.4, -2.79, -0.47], [0.52, -0.54, -2.72]]}, {"site": "O3", "mean": -2.56, "tensor": [[-3.43, 2.18, 0.28], [1.99, -3.02, -0.35], [0.23, -0.28, -1.24]]}, {"site": "O4", "mean": -2.66, "tensor": [[-3.58, -2.26, -0.34], [-2.13, -3.09, -0.3], [-0.31, -0.23, -1.3]]}, {"site": "O5", "mean": -2.82, "tensor": [[-2.97, -0.17, -1.01], [0.3, -2.77, -0.42], [-0.61, -0.63, -2.71]]}, {"site": "O6", "mean": -2.99, "tensor": [[-2.18, -0.08, 1.23], [-0.28, -2.23, -0.57], [1.26, -1.23, -4.57]]}, {"site": "O7", "mean": -2.99, "tensor": [[-1.92, -0.06, 1.09], [0.33, -2.48, 0.93], [0.95, 1.64, -4.57]]}, {"site": "O8", "mean": -2.89, "tensor": [[-2.88, 0.18, -0.57], [-0.27, -3.05, 0.46], [-0.2, 0.55, -2.73]]}, {"site": "O9", "mean": -2.6, "tensor": [[-3.7, 2.01, -0.45], [1.96, -2.76, 0.28], [-0.4, 0.16, -1.34]]}, {"site": "O10", "mean": -2.67, "tensor": [[-3.77, -2.12, 0.49], [-2.04, -2.84, 0.26], [0.49, 0.15, -1.41]]}, {"site": "O11", "mean": -2.8, "tensor": [[-2.86, -0.08, 0.67], [0.22, -2.91, 0.31], [0.3, 0.39, -2.62]]}, {"site": "O12", "mean": -2.98, "tensor": [[-1.99, -0.04, -1.16], [-0.37, -2.37, 0.76], [-1.04, 1.43, -4.58]]}]}, "ground_state": {"method": "r²SCAN", "program": "dft", "energy_above_hull_meV_per_atom": 8, "magnetic_order": "none"}, "notes_on_the_results": {"notes": ["The remaining notes are on the crystal's structure and ground state.", "Without spin–orbit coupling, a wide gap in r²SCAN of an oxide of Bi is typically within about 10% of the measured edge of absorption."]}, "run_times": {"this_property": ["HSE06 single point (18 atoms, 24 k-points): 66 s on 16 vCPUs (Intel Xeon).", "HSE06 DFPT permittivity and Born charges with their ground state (18 atoms, 24 k-points, further k-points of its own for the field's response): 6.2 min on 16 vCPUs (Intel Xeon).", "Together these used 2.0 vCPU-hours."]}}